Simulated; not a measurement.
{"formula": "Cu6Hg3As4S12", "space_group": "R3", "property": "point defect", "of": {"defect": "Se on As's site", "site": ["As", "9b", 0.1698, 0.1164, 0.9906]}, "method": {"name": "r²SCAN supercell at one k-point, searched from several starting structures in PBEsol, corrected for its size, and set against HSE06's band edges", "program": "VASP 6.6.1, with our DFT code for the band edges and the permittivity, and pydefect 0.10.1 for the correction"}, "notes": ["The remaining notes are on the crystal's structure and ground state.", "r²SCAN puts Cu's and Ag's filled d levels too high, so such a compound's gap is typically 0.6 to 1.1 eV too narrow, and can close."], "caution": "Some of these results are doubtful; see the notes after them.", "values": {"host_band_gap_eV": 1.25, "stable_charges": [1, 0, -1, -3], "further_charges_may_be_stable": true, "transition_levels": [{"charges": "+1/0", "above_valence_band_eV": 0.48, "below_conduction_band_eV": 0.77}, {"charges": "0/-1", "above_valence_band_eV": 0.69, "below_conduction_band_eV": 0.56}, {"charges": "-1/-3", "above_valence_band_eV": 1.09, "below_conduction_band_eV": 0.16}], "formation_energy_with_fermi_level_at_valence_band_top_eV": {"+1": 1.25, "0": 1.73, "-1": 2.42, "-2": 3.52, "-3": 4.6}, "formation_energy_with_fermi_level_in_mid_gap_eV": 1.73, "growth_for_these_energies": {"favours_the_defect": "most", "chemical_potentials_from_elements_at_0_K_eV": {"Se": -0.38, "As": 0.0}, "in_equilibrium_with": ["the phases into which the crystal would decompose, in its place", "elemental As", "solid As₄S₄ from the Materials Project", "solid HgS from the Materials Project", "solid HgSe from the Materials Project"]}, "unpaired_electrons": {"+1": 0, "0": 1, "-1": 0, "-3": 0}, "capture_of_a_carrier": {"charge_before": -1, "captures": "hole", "zero_phonon_line_eV": 0.69, "relaxation_energy_eV": 0.2, "mean_phonon_energy_meV": 17, "huang_rhys_factor": null, "classical_barrier_to_nonradiative_capture_eV": 0.32, "emission_peak_if_radiative_eV": 0.5, "emission_width_at_300_K_eV": 0.24}}, "structure": {"cell": {"a": 13.78, "c": 9.332}, "sites": [["Cu", "9b", 0.0347, 0.5964, 0], ["Cu", "9b", 0.0515, 0.1551, 0.6728], ["Hg", "9b", 0.109, 0.3638, 0.9971], ["As", "3a", 0, 0, 0.3093], ["As", "9b", 0.1698, 0.1164, 0.9906], ["S", "9b", 0.0386, 0.6099, 0.754], ["S", "9b", 0.0588, 0.1665, 0.4266], ["S", "9b", 0.11, 0.3448, 0.7197], ["S", "9b", 0.1933, 0.1295, 0.7486]], "relaxed_in": "r²SCAN", "starting_structure": "a measured one from the Crystallography Open Database"}, "ground_state": {"method": "r²SCAN", "program": "our DFT code", "energy_above_hull_meV_per_atom": 29, "magnetic_order": "none"}, "notes_on_the_results": {"notes": ["Charges from +1 to −3 were calculated, in a supercell of 50 atoms whose images lie 10.1 Å apart. There, at one mean-value k-point, away from Γ, VASP relaxed 22 defect structures with PBEsol, and then, with r²SCAN, the best at each charge that the defect held. A relaxation stops, often at its first step in the second functional, once it is predicted to gain under 4 meV more in the first or 8 meV in the second, and that gain is counted. One that runs out of steps may have up to 50 meV left. The size correction (after Kumagai and Oba) uses a static permittivity of 15.3 to 15.5 by axis, from our DFT code's perturbation theory with r²SCAN. That functional gives this crystal a direct gap of only 0.53 eV, so the permittivity is a rough one, from a coarse k-mesh that avoids the points of high symmetry. Of two sites it is on the one that is lowest at a charge of +1, by 0.14 eV in PBEsol. Its other charges were started only there, and on another site its levels may differ.", "Aligned by the mean electrostatic potential, HSE06's valence-band top lies 0.53 eV below r²SCAN's, and its conduction-band bottom 0.17 eV above r²SCAN's, whose gap is 0.54 eV with the supercell's settings. These values leave out spin–orbit coupling, which hardly changes the ground state's gap. Unless it is said below, a deep level stays put while those edges move, so its depth changes by that edge's shift.", "The level (−1/−3) takes more than one electron at once, but there the charge −2 lies 0.02 eV higher, so near that a negative U isn't shown.", "At a charge of +1, it has 3 S at 2.30 to 2.39 Å, where As had 3 S at 2.28 to 2.33 Å. At a charge of 0, with one unpaired electron and 56% of the atoms' spin on one S, one Se and one Cu, it has 3 S at 2.28 to 2.70 Å, where As had 3 S at 2.28 to 2.33 Å, and lies 0.4 Å off the site. At a charge of −1, it has 2 S at 2.28 to 2.34 Å, where As had 3 S at 2.28 to 2.33 Å (of which 1 S is now 3.17 Å away), and lies 0.7 Å off the site. At a charge of −3, it has 1 S at 2.28 Å and 1 As at 2.50 Å, where As had 3 S at 2.28 to 2.33 Å (of which 2 S are now 3.19 to 3.22 Å away), and lies 1.0 Å off the site.", "These energies put the crystal 29 meV per atom above its competing phases of other formulas, which is within the functional's error, so it is taken as level with them, which narrows the chemical potentials' range or fixes them.", "At a charge of −1 the defect can capture a hole from the valence-band top, which frees 0.69 eV. The atoms then move, by 11.4 amu^½ Å in mass-weighted distance, and give 0.20 eV to phonons, so the emission peaks at 0.50 eV. Of that relaxation, 0.04 eV is the correction for the cell's size, mostly for the ions' polarisation beyond it. The motion and its forces are only those within the cell. By the forces that set off that motion, the phonons' mean energy is 17 meV, and so the Huang–Rhys factor is 11. That makes the band 0.14 eV wide at half its height in the cold, and 0.24 eV at 300 K. The two states' parabolas cross 0.32 eV up, which is the classical barrier to capture without light. Any error in HSE06's gap passes into these energies. Stiff modes rule the phonons' mean energy, and far softer ones the atoms' motion, so that Huang–Rhys factor can't be trusted. In our tests in GaN, this method's emission peaks were 0.15 to 0.9 eV too low.", "That near the conduction-band bottom, and at so high a charge, (−1/−3) may not lie in the gap at all, given the error of the correction for the cell's size. Not every starting structure settled in the search for a distortion that traps an electron at a charge of +1, so a lower state at a charge of 0 may have been missed.", "These further numbers aren't settled. At a charge of 0 the search for a trapped electron found one that is bound by 0.68 eV, but its level reached the gap's other edge, where this method can't follow it. The distortion that traps the electron costs 0.14 eV, so that its light would peak at 0.43 eV.", "The level (+1/0) lies inside r²SCAN's own valence band, and would leave the gap if it moved with that edge to HSE06's. The level (−1/−3) lies inside r²SCAN's own conduction band, and would leave the gap if it moved with that edge to HSE06's. The charge 0 is stable by only 0.11 eV, which is within this method's error, so it may not be stable at all. Only the nearest neighbours are listed, so longer bonds may be left out."], "on_the_method": {"known_error": "Twenty donors' levels were 0.15 eV from measured ones on average, but the seven deeper than 0.1 eV were 0.4 off and the worst 1.4; formation energies were 0.5 eV off for Schottky and Frenkel pairs, nearly all in halides, and a like calculation of neutral oxygen vacancies was 0.8 eV off."}}, "run_times": {"this_property": ["Our DFT code, HSE06 single point with band energies (25 atoms, 28 k-points, bands at 2 k-points): 4.8 min on 16 vCPUs (AMD EPYC).", "Our DFT code, r²SCAN single point with band energies (25 atoms, 54 k-points, bands at 4 k-points): 15 s on 16 vCPUs (AMD EPYC).", "Our DFT code, r²SCAN DFPT permittivity and Born charges with their ground state (25 atoms, 3×3×3 k-mesh): 11 min on 16 vCPUs (AMD EPYC).", "Our DFT code, r²SCAN DFPT Γ-point phonons with their ground state (25 atoms, 3×3×3 k-mesh): 2.9 min on 16 vCPUs (AMD EPYC).", "pydefect, finite-size charge corrections, 33 runs: 2 to 3 s each on 4 vCPUs (AMD EPYC), summing to 82 s.", "Its runs, timed or not, include those on the perfect crystal, and any on an element, but not those behind its hull of competing phases."]}}